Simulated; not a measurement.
{"formula": "Rb2Pu2Br7", "space_group": "Cmmm", "property": "Bader charges", "method": {"name": "r²SCAN+U (U = 1 eV on Pu), with Bader's analysis of the density", "program": "our DFT code", "known_error": "In our tests on over 100 crystals, our DFT code's and VASP's mean charges of an element differed by 0.01 e in the median, and by about 0.3 e at most, in perchlorates, where our DFT code's match a calculation with all the electrons."}, "notes": ["A Bader charge is not an oxidation state: in a salt it's usually smaller, and in an alloy it also counts how the atoms share the space.", "Our own script averages the atoms' charges, and gives any maximum of the density on a bond between two like atoms of a non-metal or metalloid to those atoms.", "Electrons between the atoms, as in an electride, count as an atom's unless the density has a maximum there.", "The values leave out spin–orbit coupling.", "The remaining notes are on the crystal's structure and ground state.", "In our tests, r²SCAN+U put plutonium's dihalides, Pu₂Cl₅ and Pu₂Br₅ 40 to 110 meV per atom below mixtures of the metal and the trihalide. That is doubtful, since a study of the phase diagram of Pu and PuCl₃ found no lower chloride (Los Alamos report LADC-5728).", "The ground state's moments on plutonium are the spins alone, without the orbital moments that spin–orbit coupling brings. The real moments on plutonium, and their order, may be quite different, and in many such metals they vanish.", "r²SCAN+U can choose the wrong magnetic order, or give one to a crystal that really has none."], "caution": "The crystal's structure or ground state is in some doubt; see the notes after the results.", "structure": {"cell": {"a": 9.524, "b": 11.162, "c": 7.837}, "sites": [["Rb", "4g", 0.2688, 0, 0], ["Pu", "4j", 0, 0.2201, 0.5], ["Br", "2c", 0.5, 0, 0.5], ["Br", "4k", 0, 0, 0.2744], ["Br", "8m", 0.25, 0.25, 0.2614]], "relaxed_in": "r²SCAN+U (U = 1 eV on Pu)", "starting_structure": "a calculated one from the Alexandria database"}, "values": {"mean_charges_e": {"Rb": 0.86, "Pu": 1.77, "Br": -0.75}, "mean_basin_volumes_Å3": {"Rb": 29.3, "Pu": 23.7, "Br": 40.7}}, "ground_state": {"method": "r²SCAN+U", "program": "our DFT code", "energy_above_hull_meV_per_atom": 20, "magnetic_order": "ferromagnetic", "kind_of_order_is_decided_in_this_method": false}, "notes_on_the_results": {"notes": ["The basins leave out 6% of the cell, where the density is under 0.001 electrons per bohr³.", "The remaining notes are on the crystal's structure and ground state.", "The lowest calculated mixture of competing phases rests on the fitted energy of Pu, with which that metal's compounds can be off by 1 eV for each of its atoms. Alloys and other metal-rich compounds of Pu are left out in r²SCAN+U, and one of them might lower the mixture.", "The magnetic order is undecided, since the lowest states are too close to rank with confidence.", "The crystal comes out as a metal with its U, which suits insulators: a U favours moments, and an order of charges or orbitals that would open a gap can be missed."]}, "run_times": {"this_property": ["Our DFT code, r²SCAN+U single point with Bader charges (11 atoms, 256 k-points, spin-polarised): 72 s on 16 vCPUs (Intel Xeon)."]}}